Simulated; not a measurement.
{"formula": "Ca2SnO4", "space_group": "Pbam", "property": "lattice thermal conductivity", "of": {"temperature_K": 600}, "method": {"name": "the phonons' Boltzmann equation with three-phonon, four-phonon and isotope scattering, and wave-like tunnelling between branches, on forces from r²SCAN", "program": "The DFT code, phono3py 4.13 and FourPhonon 1.3, with our own scripts for the force constants", "known_error": "In our test of r²SCAN near 300 K on 44 crystals that are bonded in three dimensions, it lay typically 13% above single crystals' measured values and 50% above polycrystals', and one in ten was off by a factor of 2."}, "notes": ["The conductivity is a mean over directions, for the perfect lattice as it is at 0 K, whether or not that survives to this temperature.", "The force constants were fitted to the forces in 100 randomly displaced supercells, with Born charges found by perturbation theory with r²SCAN.", "The strongest bonds set the cubic forces' share, which says little of a loosely held atom.", "The carriers' medians are weighted by the heat that each mode carries, and that of the free path needn't be the product of the other two. These medians follow whichever modes still carry the heat, so more scattering can raise them.", "Branches are counted from the lowest at each wavevector.", "The phonons' mesh has 675 wavevectors, and a listed mode's share of the heat is that of all its equivalent wavevectors together. The modes nearest Γ also stand for the longer waves that the mesh misses, so their shares, and those of the lowest frequencies, depend on the mesh.", "Tunnelling between branches is in the conductivity, and is left out of the shares of the heat and of the medians. Tunnelling isn't calculated again for any figure in grains, with one isotope or without four-phonon scattering.", "The grains' walls are taken to scatter every phonon.", "Wavevectors q are in the reciprocal axes of the conventional cell.", "The values leave out spin–orbit coupling.", "The remaining notes are on the crystal's structure and ground state.", "The gap in r²SCAN is typically 20 to 30% too narrow, by our tests."], "structure": {"cell": {"a": 5.745, "b": 9.714, "c": 3.266}, "sites": [["Ca", "4g", 0.0703, 0.3183, 0], ["Sn", "2b", 0, 0, 0.5], ["O", "4g", 0.2274, 0.0484, 0], ["O", "4h", 0.1356, 0.8072, 0.5]], "relaxed_in": "r²SCAN", "starting_structure": "a measured one from the Crystallography Open Database"}, "values": {"conductivity_W_per_m_K": 5.5, "conductivity_by_axis_W_per_m_K": {"a": 4.2, "b": 4.3, "c": 7.9}, "isotopically_pure_conductivity_W_per_m_K": 5.5, "conductivity_in_100_nm_grains_W_per_m_K": 4.2, "lattice_thermal_diffusivity_mm2_per_s": 1.8, "isochoric_heat_capacity_MJ_per_m3_K": 2.99, "heat_carriers": {"median_free_path_nm": 13, "median_speed_km_per_s": 3.5, "median_lifetime_ps": 3.4, "percent_of_heat_capacity_that_carries_half_the_heat": 1.1}, "frequency_below_which_heat_is_carried_cm-1": {"50%": 87, "90%": 265}, "percent_of_heat_by_frequency_cm-1": {"0 to 50": 23, "50 to 100": 33, "100 to 150": 15, "150 to 200": 11, "200 to 250": 7, "250 to 300": 4, "300 to 350": 2, "350 to 400": 2, "over 400": 4}, "percent_of_heat_by_branch": {"1": 16, "2": 24, "3": 20, "4": 6, "5": 6, "6": 3, "7 to 42": 27}, "modes_that_carry_the_most_heat": [{"branch": 3, "at": "q = (0, 0, 1/15)", "equivalent_wavevectors": 2, "frequency_cm-1": 50, "speed_km_per_s": 7.3, "lifetime_ps": 26, "percent_of_heat": 3.6}, {"branch": 2, "at": "q = (0, 0, 1/15)", "equivalent_wavevectors": 2, "frequency_cm-1": 29, "speed_km_per_s": 4.2, "lifetime_ps": 63, "percent_of_heat": 2.9}, {"branch": 2, "at": "q = (0, 1/5, 0)", "equivalent_wavevectors": 2, "frequency_cm-1": 29, "speed_km_per_s": 4.1, "lifetime_ps": 65, "percent_of_heat": 2.8}, {"branch": 2, "at": "q = (1/9, 0, 1/15)", "equivalent_wavevectors": 4, "frequency_cm-1": 43, "speed_km_per_s": 4.5, "lifetime_ps": 32, "percent_of_heat": 2.8}, {"branch": 3, "at": "q = (1/9, 0, 0)", "equivalent_wavevectors": 2, "frequency_cm-1": 47, "speed_km_per_s": 7.2, "lifetime_ps": 21, "percent_of_heat": 2.5}, {"branch": 2, "at": "q = (1/9, 1/5, 1/15)", "equivalent_wavevectors": 8, "frequency_cm-1": 51, "speed_km_per_s": 4.3, "lifetime_ps": 15, "percent_of_heat": 2.2}, {"branch": 3, "at": "q = (0, 1/5, 1/15)", "equivalent_wavevectors": 4, "frequency_cm-1": 68, "speed_km_per_s": 6.9, "lifetime_ps": 10, "percent_of_heat": 2.1}, {"branch": 3, "at": "q = (0, 1/5, 0)", "equivalent_wavevectors": 2, "frequency_cm-1": 42, "speed_km_per_s": 6.1, "lifetime_ps": 17, "percent_of_heat": 1.6}], "heat_capacity_weighted_anharmonic_linewidth_percent_of_frequency": 3.2, "cubic_forces_at_classical_thermal_displacements_percent_of_harmonic": 23, "four_phonon_percent_of_heat_carrying_phonons_scattering": 11, "tunnelling_percent_of_conductivity": 10}, "ground_state": {"method": "r²SCAN", "program": "dft", "energy_above_hull_meV_per_atom": 0, "magnetic_order": "none"}, "notes_on_the_results": {"notes": ["The conductivity would be 12% higher without four-phonon scattering, and unchanged in the relaxation-time approximation.", "Our own correction for the longest sound waves, which phono3py's mesh samples poorly, gives 12% of the conductivity.", "A separate calculation of its harmonic spectrum, by frozen waves, found no imaginary mode at its own wavevectors."]}, "run_times": {"this_property": ["Drawing of randomly displaced supercells: 2 s on 4 vCPUs (AMD EPYC).", "r²SCAN single point, 40 runs: from 25 s (70 atoms, 2 k-points) to 81 s (42 atoms, 12 k-points) on 4 vCPUs, summing to 28 min.", "r²SCAN single point, 64 runs: from 6 s (56 atoms, 2×2×2 k-mesh) to 89 s (70 atoms, 12 k-points) on 16 vCPUs, summing to 22 min.", "r²SCAN DFPT permittivity and Born charges with their ground state (14 atoms, 60 k-points, 240-point k-mesh for the field's response in a reduced basis): 2.4 min on 16 vCPUs (AMD EPYC).", "phono3py and FourPhonon, phonon Boltzmann transport with three-phonon scattering and randomly sampled four-phonon processes, after a fit of force constants to given forces (14 atoms, 675 three-phonon q-points): 4.5 min on 16 vCPUs (Intel Xeon).", "Together these used 9.6 vCPU-hours."]}}